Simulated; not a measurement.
{"formula": "SrSiO3", "space_group": "C2/c", "property": "relaxed structure and ground state", "method": {"name": "PBEsol", "program": "dft", "in_general": "The crystal is relaxed with density functional theory in a plane-wave PAW code, using PBEsol, a GGA functional, with spin. DFT starts from a learned potential's guess (PET-MAD or PET-OMat) where that lies near the starting structure, and from the starting structure too where the guess goes far. A few collinear magnetic orders are tried wherever a moment survives, and the relaxation keeps the starting symmetry unless such an order lowers it. All this is at 0 K, for perfectly ordered crystals, without zero-point energy, spin–orbit coupling, a Hubbard U or long-range dispersion forces."}, "structure": {"cell": {"a": 12.312, "b": 7.13, "c": 10.85, "beta": 111.67}, "sites": [["Sr", "4c", 0.25, 0.25, 0], ["Sr", "8f", 0.0867, 0.241, 0.4992], ["Si", "4e", 0, 0.833, 0.25], ["Si", "8f", 0.1246, 0.4573, 0.2464], ["O", "4e", 0, 0.3661, 0.25], ["O", "8f", 0.0478, 0.0646, 0.891], ["O", "8f", 0.108, 0.3092, 0.7483], ["O", "8f", 0.127, 0.4074, 0.1035], ["O", "8f", 0.2233, 0.4055, 0.3866]], "relaxed_in": "PBEsol", "starting_structure": "a measured one from the Crystallography Open Database", "before_relaxation": {"space_group": "C2/c", "cell": {"a": 12.333, "b": 7.146, "c": 10.885, "beta": 111.57}, "sites": [["Sr", "4c", 0.25, 0.25, 0], ["Sr", "8f", 0.0873, 0.2396, 0.4992], ["Si", "4e", 0, 0.8319, 0.25], ["Si", "8f", 0.1241, 0.4574, 0.246], ["O", "4e", 0, 0.369, 0.25], ["O", "8f", 0.0468, 0.0658, 0.8888], ["O", "8f", 0.1072, 0.3097, 0.7495], ["O", "8f", 0.1272, 0.4067, 0.1045], ["O", "8f", 0.222, 0.4059, 0.3832]]}}, "values": {"volume_Å3_per_atom": 14.75, "density_g_per_cm3": 3.69, "formation_energy_eV_per_atom": -3.088, "band_gap_eV": 4.66, "least_direct_gap_eV": 4.72, "magnetic_order": "none"}, "measured": ["Measured at 293 K: a = 12.333 Å, b = 7.146 Å, c = 10.885 Å and β = 111.57° (Nishi, Acta Crystallographica C, 1997; COD 2006166). The relaxed volume is 0.8% smaller. In the measured cell, the relaxed fractional coordinates put every atom within 0.04 Å of its measured place."], "notes_on_the_results": {"notes": ["Relaxed SrSiO₃: space group C2/c, 30 atoms in the primitive cell, 14.75 Å³ per atom, 3.69 g/cm³", "Neighbours: Sr1 and Sr2 have 8 O at 2.44 to 2.72 Å. Si1 and Si2 have 4 O at 1.60 to 1.68 Å [SiO₄ tetrahedron, angles 105 to 126°]. O1 and O3 have 2 Si at 1.68 Å (134° apart) and 2 Sr at 2.66 to 2.68 Å. O2, O4 and O5 have 1 Si at 1.60 Å and 3 Sr at 2.44 to 2.72 Å. The shortest Si–Si distance is 3.09 Å and Sr–Si 3.31 Å.", "Formation energy: −3.088 eV per atom, from fcc Sr (space group Fm-3m), Si (space group Fd-3m) and O₂ molecules.", "Magnetism: no moments survive from a start with parallel spins.", "Band gap (PBEsol): 4.66 eV, indirect, from a point near k = (0.09, 0, 0.3) to Γ. At their nearest, the two edges' k-points lie 0.21 Å⁻¹ apart. The least direct gap is 4.72 eV, at Γ. Here k is in the reciprocal axes of the conventional cell."]}, "run_times": {"this_calculation": ["PBEsol single point (30 atoms, 24 k-points, spin-polarised): 17 s on 4 vCPUs (AMD EPYC).", "PBEsol single point (30 atoms, 96 k-points): 12 s on 16 vCPUs (AMD EPYC).", "PBEsol relaxation (30 atoms, 24 k-points, 5 steps): 6 s on 16 vCPUs (AMD EPYC).", "PBEsol single point with band energies (30 atoms, 24 k-points, bands at 52 k-points): 11 s on 16 vCPUs (AMD EPYC).", "PBEsol single point with band energies, 2 runs (30 atoms, 24 k-points): 15 s (bands at 11 k-points) and 17 s (bands at 16 k-points) on 4 vCPUs (AMD EPYC).", "Together these used 11 vCPU-minutes."]}}